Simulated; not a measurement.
{"formula": "Bi2Cu2O2TeS", "space_group": "P4mm", "property": "Seebeck coefficient against doping and temperature", "of": {"carriers": "electrons"}, "method": {"name": "Boltzmann equation at a constant relaxation time, on HSE06's bands with spin–orbit coupling, as our own script fitted them to its levels and r²SCAN's", "program": "The DFT code and BoltzTraP2 26.3.1", "known_error": "In our tests on five undoped semimetals at 300 K, it had the wrong sign in two, and missed the measured coefficients by 8 to 79 μV/K, while it gave another, Fe₂VAl, a false gap of about 1 eV. In later tests with the DFT code on ScAs and WSi₂, whose bands overlap by over 1 eV, it had the right signs, and missed their small coefficients by up to 7 μV/K. In our tests on 16 doped crystals with gaps under 1 eV in r²SCAN, it missed 66 measured coefficients by 20 μV/K in the median, and nine in ten by under 70. Our checks add no k-points between the lines that a note describes, so a value can occasionally be off by several times what they show, above all where many bands cross near an edge, as in a supercell."}, "notes": ["Each mass is that of one parabolic band with as many electrons and the same conductivity or Seebeck coefficient. Those are of the electrons alone, and count the undoped crystal's own among them.", "The values without an axis are for grains of all orientations side by side.", "While one sign of carrier conducts, the coefficient depends on how the relaxation time changes with energy, and not on its length. The second set of values has scattering in proportion to the density of states, which in doped crystals missed measurements by more, nearly always falling short, and sometimes had the wrong sign.", "Doping only moves the Fermi level in the static crystal's bands, which is crude at 10²¹ per cm³. Phonon drag and polarons are left out, and whether the crystal can be so doped or so heated isn't calculated.", "The remaining notes are on the crystal's structure and ground state.", "r²SCAN binds monovalent Cu in oxides too weakly against divalent Cu and the metal, by about 0.1 eV for each Cu atom in our test against measurement. So it makes Cu₂O unstable against CuO and Cu, though the real one is stable.", "The ground state's two gaps alone don't show whether spin–orbit coupling has inverted the bands.", "r²SCAN puts Cu's and Ag's filled d levels too high, so such a compound's gap is typically 0.6 to 1.1 eV too narrow, and can close.", "With spin–orbit coupling a gap in r²SCAN is usually too narrow, unless the bands are inverted, so it needn't be nearer the real one than the gap without."], "caution": "Some of these results are doubtful; see the notes after them.", "structure": {"cell": {"a": 3.95, "c": 9.153}, "sites": [["Bi", "1a", 0, 0, 0], ["Bi", "1b", 0.5, 0.5, 0.2714], ["Cu", "2c", 0.5, 0, 0.6741], ["O", "2c", 0.5, 0, 0.1291], ["Te", "1a", 0, 0, 0.4708], ["S", "1b", 0.5, 0.5, 0.8112]], "relaxed_in": "r²SCAN", "starting_structure": "a calculated one from the Open Quantum Materials Database"}, "values": {"net_doping_per_cm3": [1e+18, 1e+19, 1e+20, 1e+21], "seebeck_coefficient_microvolt_per_K": {"300 K": [-374, -208, -72, null], "600 K": [-3, -185, -126, null], "900 K": [12, -38, -156, -88]}, "seebeck_coefficient_with_scattering_by_density_of_states_microvolt_per_K": {"300 K": [-308, -135, -56, null], "600 K": [-230, -212, -91, null], "900 K": [-171, -172, -114, 10]}, "seebeck_coefficient_by_axis_microvolt_per_K": {"a": {"300 K": [-377, -212, -74, null], "600 K": [3, -184, -126, null], "900 K": [17, -33, -151, -79]}, "c": {"300 K": [-338, -152, -25, null], "600 K": [-200, -211, -131, null], "900 K": [-178, -210, -274, -141]}}, "conductivity_over_relaxation_time_1e18_per_ohm_m_s": {"300 K": [0.085, 0.8, 7.2, null], "600 K": [0.67, 0.99, 6.9, null], "900 K": [2.7, 2.8, 6.8, 48]}, "conductivity_over_relaxation_time_by_axis_1e18_per_ohm_m_s": {"a": {"300 K": [0.12, 1.1, 10, null], "600 K": [0.98, 1.4, 10, null], "900 K": [3.9, 4.1, 9.9, 61]}, "c": {"300 K": [0.018, 0.15, 0.53, null], "600 K": [0.06, 0.11, 0.54, null], "900 K": [0.23, 0.25, 0.77, 22]}}, "undoped_seebeck_coefficient_microvolt_per_K": {"300 K": 36, "600 K": 31, "900 K": 18}, "undoped_seebeck_coefficient_with_scattering_by_density_of_states_microvolt_per_K": {"300 K": -420, "600 K": -227, "900 K": -170}, "undoped_seebeck_coefficient_by_axis_microvolt_per_K": {"a": {"300 K": 58, "600 K": 37, "900 K": 23}, "c": {"300 K": -482, "600 K": -190, "900 K": -174}}, "undoped_conductivity_over_relaxation_time_1e18_per_ohm_m_s": {"300 K": 0.018, "600 K": 0.67, "900 K": 2.7}, "undoped_conductivity_over_relaxation_time_by_axis_1e18_per_ohm_m_s": {"a": {"300 K": 0.025, "600 K": 0.97, "900 K": 3.9}, "c": {"300 K": 0.0022, "600 K": 0.056, "900 K": 0.22}}, "undoped_carriers_of_each_sign_per_cm3": {"300 K": 1.2e+17, "600 K": 5e+18, "900 K": 2.3e+19}, "fermi_level_above_the_conduction_band_bottom_eV": {"300 K": [-0.04, 0.02, 0.15, null], "600 K": [-0.07, -0.02, 0.14, null], "900 K": [-0.04, -0.02, 0.11, 0.49]}, "conductivity_mass_in_electron_masses": {"300 K": [0.34, 0.35, 0.39, null], "600 K": [0.38, 0.38, 0.41, null], "900 K": [0.41, 0.42, 0.44, 0.59]}, "seebeck_mass_in_electron_masses": {"300 K": [0.44, 0.48, 0.54, null], "600 K": [0.51, 0.52, 0.52, null], "900 K": [0.54, 0.55, 0.56, 1.0]}, "highest_power_factor_over_relaxation_time_1e10_W_per_m_K2_s": {"300 K": 5.9, "600 K": 20, "900 K": 37}, "doping_at_that_power_factor_per_cm3": {"300 K": 8e+20, "600 K": 9e+20, "900 K": 1e+21}, "seebeck_coefficient_at_that_power_factor_microvolt_per_K": {"300 K": -36, "600 K": -65, "900 K": -88}, "with_a_coefficient_of_at_least_100_microvolt_per_K": {"highest_power_factor_over_relaxation_time_1e10_W_per_m_K2_s": {"300 K": 4.6, "600 K": 11, "900 K": 31}, "doping_at_that_power_factor_per_cm3": {"300 K": 4e+19, "600 K": 8e+19, "900 K": 6e+20}, "seebeck_coefficient_at_that_power_factor_microvolt_per_K": {"300 K": -118, "600 K": -141, "900 K": -100}}, "gap_of_these_bands_eV": 0.27}, "ground_state": {"method": "r²SCAN", "program": "dft", "energy_above_hull_meV_per_atom": 20, "magnetic_order": "none"}, "notes_on_the_results": {"notes": ["The bands are r²SCAN's, corrected by a fit to HSE06's own levels at 52 k-points. Near the edges the fit misses a point that is left out of it by about 8 meV, on average.", "The bands have a gap of 0.27 eV, against a gap of 0.05 eV in r²SCAN with spin–orbit coupling.", "Within 0.3 eV of their bottom, the conduction bands have minima at Z (one valley). Valleys with a barrier of under 15 meV between them count as one. Where two bands cross, the interpolation can make the crossing look like a valley.", "The sums count the calculated bands' states within 1.2 eV of the band edges, with BoltzTraP2's limit on the Fermi function's argument (fd._FD_XMAX) set to 60. For the second set, our script finds the mean squared velocity at each energy in bins of 0.005 meV, on up to eight randomly shifted k-meshes.", "BoltzTraP2 interpolated the bands from 1,435 k-points that symmetry leaves distinct, and misses further points near the edges by about 1 meV. The crystal's lattice planes lie up to 9.2 Å apart, so each k-point near a band edge was put on a line of 16 across the zone, at right angles to those planes. As a check, the sums were repeated with lines of half as many, and with a Fourier series that is smoother from one line to the next, and on a coarser mesh of the interpolated bands, each time with other random shifts. That changes the given tables of Seebeck coefficients and conductivities by 1% or less, with a coefficient's size taken as at least 86 μV/K and at most 500.", "The undoped crystal's own electrons and holes change the coefficient by 10 μV/K or more up to 10¹⁸ per cm³ at 300 K, up to 10¹⁹ at 600 K and up to 10²⁰ at 900 K, and the second set's often at heavier doping and lower temperature too. Those values, of which some even have their sign reversed, hang on the gap, and on giving electrons and holes the same relaxation time.", "The undoped values hang on the gap, and the coefficient above all on the assumption that electrons and holes have the same relaxation time. At 300, 600 and 900 K the two sets disagree even in its sign, so the bands alone don't settle it.", "A null Seebeck coefficient at one doping is where the Fermi level would lie over 0.5 eV beyond the gap, which wasn't calculated.", "The highest power factor is sought among the dopings of 10¹⁷ to 10²¹ per cm³ that give the coefficient the carriers' own sign, and leave the Fermi level within 0.5 eV of the gap. At 300, 600 and 900 K it is still rising at one of those limits. At 300, 600 and 900 K its coefficient is under 100 μV/K in size, so the carriers' own conduction of heat would leave a poor thermoelectric."]}, "run_times": {"this_property": ["r²SCAN+SOC single point with band energies, 7 runs (8 atoms, 128 k-points): from 15 s (bands at 40 k-points) to 63 s (bands at 123 k-points) on 16 vCPUs, summing to 3.1 min.", "r²SCAN+SOC single point with band energies, 3 runs (8 atoms, 128 k-points): from 32 s (bands at 8 k-points) to 39 s (bands at 10 k-points) on 4 vCPUs (Intel Xeon), summing to 1.8 min.", "Gaussian-process model of a hybrid's correction to the bands, 4 runs: 2 to 5 s each on 4 vCPUs (Intel Xeon), summing to 11 s.", "HSE06+SOC single point with band energies, 3 runs (8 atoms, 36 k-points, light settings): from 88 s to 2.5 min (both of those: bands at 12 k-points) on 16 vCPUs (Intel Xeon), summing to 6.3 min.", "r²SCAN+SOC single point with band energies, 6 runs (8 atoms, 128 k-points): from 33 s to 46 s (both of those: bands at 136 k-points) on 16 vCPUs (Intel Xeon), summing to 4.1 min.", "BoltzTraP2, band interpolation and Boltzmann transport, 4 runs (8 atoms, 10 bands): from 44 s (928 irreducible k-points) to 72 s (1,435 irreducible k-points) on 4 vCPUs, summing to 3.8 min.", "BoltzTraP2, band interpolation and search for valleys (8 atoms, 10 bands, 627 irreducible k-points): 15 s on 4 vCPUs (AMD EPYC).", "Together these used 4.0 vCPU-hours."]}}